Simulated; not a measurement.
{"formula": "Y3Mg3Pd2Au", "space_group": "P-62m", "property": "optical response and colour of a metal", "method": {"name": "r²SCAN", "program": "dft", "known_error": "In our tests on 21 metals, its reflectance near 633 nm missed the measured one by 4 percentage points in the median, but by 19 to 28 in copper, TiN and AuAl₂, and in an earlier test by 38 in VN."}, "notes": ["The spectrum is that of independent particles, without local fields or spin–orbit coupling. The free electrons' damping isn't calculated, but taken as 0.1 eV. The transitions between bands are smeared by 0.1 eV, and their lifetimes, which would smooth peaks and dips, are left out.", "A reflectance is a flat surface's at normal incidence, and the colour is that of its mirror reflection in daylight. They and ε are means over polarisations. The film is free-standing and has that mean ε, and the sunlight is AM1.5G. The sphere is far smaller than the wavelength, and a value for a range is a mean over photon energy. The dip is the lowest clear local minimum from 390 to 750 nm, and its place is only rough.", "The lowest plasmon is taken as the first energy at which ε₁ rises through zero with an ε₂ under 2, or under 5 if that zero is sharp. The strongest peak of energy loss can lie far higher. Over 8 eV ε₁ often grazes zero, so the plasmon can be many eV wide, and another zero could have counted. Its energy hasn't been tested against measurement."], "structure": {"cell": {"a": 7.443, "c": 4.119}, "sites": [["Y", "3f", 0.4136, 0, 0], ["Mg", "3g", 0.7524, 0, 0.5], ["Pd", "2d", "1/3", "2/3", 0.5], ["Au", "1a", 0, 0, 0]], "relaxed_in": "r²SCAN", "starting_structure": "a calculated one from the Open Quantum Materials Database"}, "values": {"unscreened_plasma_energy_of_free_electrons_eV": 3.61, "least_unscreened_plasma_energy_over_polarisations_eV": 2.7, "polarisation_of_plasmon_and_onset": "along c", "lowest_plasmon_eV": 11.15, "interband_onset_eV": null, "reflectance_percent": {"450 nm": 50, "550 nm": 63, "633 nm": 63, "650 nm": 64}, "permittivity_at_633_nm": {"ε1": -8.4, "ε2": 16}, "dip_in_reflectance": {"wavelength_nm": 410, "reflectance_percent": 46}, "interband_ε2": {"0.5 eV": 85, "0.75 eV": 60, "1 eV": 38, "1.25 eV": 21, "1.5 eV": 17, "2 eV": 16, "3 eV": 8.1, "5 eV": 4.7}, "plasmonic_quality_−ε1/ε2_at_633_nm": 0.52, "colour_CIELAB": {"L*": 83, "a*": -3, "b*": 10, "C*": 11}, "sunlight_absorbed_by_an_opaque_piece_percent": 35, "daylight_through_a_10_nm_film_percent": 31, "width_of_hyperbolic_range_eV": 0.0, "absorption_of_a_small_sphere_in_water_um2_per_um3": {"400 to 700 nm": 24, "700 to 1350 nm": 5.7}, "mean_interband_ε2_from_800_to_2500_nm": 40}, "ground_state": {"method": "r²SCAN", "program": "dft", "energy_above_hull_meV_per_atom": 8, "magnetic_order": "none"}, "notes_on_the_results": {"notes": ["The free electrons' plasma energy is 3.61 eV (2.7 across c and 4.9 along c). The plasmon is given for light polarised along c, where the crystal conducts best. With the transitions between bands, the lowest plasmon lies at 11.15 eV, where that polarisation's ε₁ rises through zero and ε₂, with the free electrons' part, is 0.97.", "For light polarised along c, the ε₂ of the transitions between bands is already over 1 at 0.3 eV, the lowest energy that is looked at, so no onset is given. A clear window, in which it stays under 1 just above the plasmon, is looked for only where the plasmon lies under 5 eV.", "At 633 nm, depending on the polarisation, it reflects 62% across c and 66% along c, a contrast of 4 points.", "Between 0.5 and 5 eV, a small sphere of it in water absorbs with its most prominent peak at 4.60 eV, where its cross-section for each volume is 101 μm² per μm³ and ε is −2.2 + 4.1i for the polarisation that absorbs most. The sphere's plasmon needs ε₁ near −3.5 and a small ε₂."]}, "run_times": {"this_property": ["r²SCAN single point with independent-particle optics (9 atoms, 396 k-points, 144 bands, k·p interpolation between the k-points): 1.7 min on 4 vCPUs (AMD EPYC)."]}}